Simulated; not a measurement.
{"formula": "RbBiCl4", "space_group": "C2/c", "property": "band gap under pressure", "method": {"name": "r²SCAN+rVV10, from cells of slightly less and more volume with the shape and atoms relaxed, at 0 K", "program": "dft", "known_error": "In our tests of r²SCAN on nine mostly stiff crystals without moments, the gap's dE/d ln V was on average 1.0 eV from the measured one and its dE/dP 7 meV per GPa, though a soft crystal's error per GPa can be many times that."}, "notes": ["The slopes leave out spin–orbit coupling, which can change them.", "The remaining notes are on the crystal's structure and ground state.", "Without spin–orbit coupling, the gap in r²SCAN+rVV10 of a compound of Pb, Bi or Po can be far wider than the real one, as it is in PbTe and Bi₂Te₃.", "With spin–orbit coupling a gap in r²SCAN+rVV10 is usually too narrow, so it needn't be nearer the real one than the gap without."], "caution": "Some of these results are doubtful; see the notes after them.", "values": {"gap_slope_with_pressure_meV_per_GPa": -281, "gap_slope_with_log_volume_eV": 2.92, "least_direct_gap_slope_with_log_volume_eV": 2.89, "hydrostatic_bulk_modulus_GPa": 10.4}, "structure": {"cell": {"a": 7.214, "b": 18.798, "c": 6.163, "beta": 101.88}, "sites": [["Rb", "4e", 0, 0.1829, 0.25], ["Bi", "4e", 0, 0.4278, 0.25], ["Cl", "8f", 0.2185, 0.4525, 0.6582], ["Cl", "8f", 0.2389, 0.3294, 0.1853]], "relaxed_in": "r²SCAN+rVV10", "starting_structure": "a calculated one from the Open Quantum Materials Database"}, "ground_state": {"method": "r²SCAN+rVV10", "program": "dft", "energy_above_hull_meV_per_atom": 51, "band_gap_eV": 3.97, "band_gap_with_spin_orbit_eV": 3.02, "magnetic_order": "none"}, "notes_on_the_results": {"notes": ["With 2% less and more volume (steps of 0.02 in ln V), and the shape and atoms relaxed, the pressure changes by +0.22 and −0.19 GPa, which is a bulk modulus of 10.4 GPa. Each 1% of volume changes a by 0.40%, b by −0.04% and c by 0.59%, and the angles too.", "The r²SCAN+rVV10 gap changes by −58 meV when squeezed and by +59 meV when stretched, so dE/d ln V is 2.92 eV and dE/dP is −281.5 meV per GPa.", "The least direct gap changes by −58 meV when squeezed and by +58 meV when stretched, so its dE/d ln V is 2.89 eV and its dE/dP is −279.4 meV per GPa.", "Its elastic constants didn't settle whether the structure is mechanically stable, and these results are for it with its symmetry kept.", "The remaining notes are on the crystal's structure and ground state.", "The crystal's relaxation moved far from the starting structure."]}, "run_times": {"this_property": ["r²SCAN+rVV10 relaxation in a fixed cell, 9 runs (12 atoms, 90 k-points): from 6 s (3 steps) to 24 s (5 steps) on 16 vCPUs, summing to 2.3 min.", "r²SCAN+rVV10 single point with band energies, 3 runs (12 atoms, 24 k-points): from 4 s to 11 s (both of those: bands at 42 k-points) on 16 vCPUs, summing to 22 s.", "Together these used 43 vCPU-minutes."]}}